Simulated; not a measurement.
{"formula": "Ta5Nb2", "space_group": "I4/mmm", "property": "Bader charges", "method": {"name": "r²SCAN, with Bader's analysis of the density", "program": "our DFT code", "known_error": "In our tests on over 100 crystals, our DFT code's and VASP's mean charges of an element differed by 0.01 e in the median, and by about 0.3 e at most, in perchlorates, where our DFT code's match a calculation with all the electrons."}, "notes": ["Sites are numbered by element in the order of the structure's list, and are given only where an element's atoms differ by 0.05 e or more.", "A Bader charge is not an oxidation state: in a salt it's usually smaller, and in an alloy it also counts how the atoms share the space.", "Our own script averages the atoms' charges, and gives any maximum of the density on a bond between two like atoms of a non-metal or metalloid to those atoms.", "Electrons between the atoms, as in an electride, count as an atom's unless the density has a maximum there.", "The values leave out spin–orbit coupling."], "structure": {"cell": {"a": 3.306, "c": 23.092}, "sites": [["Ta", "2a", 0, 0, 0], ["Ta", "4e", 0, 0, 0.1432], ["Ta", "4e", 0, 0, 0.4286], ["Nb", "4e", 0, 0, 0.2853]], "relaxed_in": "r²SCAN", "starting_structure": "a calculated one from the Alexandria database"}, "values": {"mean_charges_e": {"Ta": -0.02, "Nb": 0.06}, "charges_of_unlike_sites_e": {"Ta1": 0.01, "Ta2": -0.06, "Ta3": 0.0}, "mean_basin_volumes_Å3": {"Ta": 18.2, "Nb": 17.5}}, "ground_state": {"method": "r²SCAN", "program": "our DFT code", "energy_above_hull_meV_per_atom": 6, "magnetic_order": "none"}, "run_times": {"this_property": ["Our DFT code, r²SCAN single point with Bader charges (7 atoms, 675 k-points): 30 s on 4 vCPUs (AMD EPYC)."]}}